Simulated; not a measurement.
{"formula": "CsRbGeSe2S", "space_group": "C2/m", "property": "refractive index and optical absorption", "method": {"name": "r²SCAN+rVV10 by independent particles, moved to HSE06's gap, without excitons, local fields, phonons or spin–orbit coupling", "program": "dft", "known_error": "In our tests on 54 crystals with direct gaps over 1.2 eV, it missed the refractive index measured below the gap by 3% on average, while Abbe numbers were about a quarter too high, and absorption near the edge was often only half the measured."}, "notes": ["The onsets share the error of HSE06's gap. In our tests on 150 semiconductors to which it gave 1 to 4 eV, HSE06 missed the measured gap by 0.3 eV on average, and was up to about 1 eV too narrow in ionic ones.", "Coordinates of k are in the reciprocal axes of the conventional cell.", "The remaining notes are on the crystal's structure and ground state.", "The gap in r²SCAN+rVV10 is typically 20 to 30% too narrow, by our tests."], "values": {"refractive_index_at_long_wavelengths": 2.02, "electronic_permittivity": 4.07, "refractive_index_at_589_nm": 2.1, "refractive_index_at_589_nm_by_polarisation": {"along b": 1.97, "at 63° from a": 2.14, "at 26° from c": 2.18}, "birefringence_at_long_wavelengths": 0.169, "birefringence_at_589_nm": 0.208, "abbe_number": 16, "onset_of_direct_absorption_at_1_per_μm_eV": 3.25, "onset_above_band_gap_eV": 0.3, "onset_of_direct_absorption_at_10_per_μm_eV": 3.78, "direct_absorption_at_589_nm_per_μm": 0, "efficiency_of_an_ideal_solar_cell_0.5_μm_thick_by_direct_absorption_percent": 2.3}, "structure": {"cell": {"a": 14.084, "b": 7.149, "c": 10.221, "beta": 127.2}, "sites": [["Cs", "4i", 0.2087, 0, 0.8248], ["Rb", "4i", 0.4188, 0, 0.6478], ["Ge", "4i", 0.1171, 0, 0.1833], ["Se", "4i", 0.1107, 0, 0.4019], ["Se", "4i", 0.3028, 0, 0.2431], ["S", "4g", 0, 0.2354, 0]], "relaxed_in": "r²SCAN+rVV10", "starting_structure": "a calculated one from the Open Quantum Materials Database"}, "ground_state": {"method": "r²SCAN+rVV10", "program": "dft", "energy_above_hull_meV_per_atom": 1, "magnetic_order": "none"}, "notes_on_the_results": {"notes": ["Every transition is moved up by 0.68 eV, which makes the least direct gap 3.00 eV, as in HSE06. The band gap in HSE06 is 2.95 eV, and without phonons nothing is absorbed between the two.", "The transition across r²SCAN+rVV10's least direct gap, at the zone-boundary point k = (1, 0, −0.5), is forbidden or nearly so: its Kane energy 2|p|²/m is under 0.01 eV. The first transition at that point whose mean Kane energy is 1 eV or more lies 1.25 eV higher.", "Some polarisation reaches 1 per μm at 3.24 eV, and at 3.34 eV all of them do, a spread of 0.10 eV. The first polarisation lies nearly perpendicular to the ab plane and the last nearly perpendicular to the bc plane, 70° apart.", "Up to 10 eV, the mean ε₂, smoothed by 0.1 eV, has peaks of 3.4 at 4.8 eV, 5.4 at 6.3 eV, 8.3 at 7.1 eV and 5.9 at 8.2 eV.", "Sunlight (AM1.5G) offers 2.1 mA/cm² above the band gap of 2.95 eV, of which a film 500 nm thick on a mirror, with no reflection at its front, absorbs 1.0. With only the radiative loss of a perfect absorber with that gap, a film's efficiency would be 2.3%."]}, "run_times": {"this_property": ["HSE06 single point with band energies (12 atoms, 30 k-points, bands at 5 k-points): 38 s on 16 vCPUs (Intel Xeon).", "r²SCAN+rVV10 single point with independent-particle optics (12 atoms, 45 k-points, 141 bands, k·p interpolation between the k-points): 98 s on 4 vCPUs (Intel Xeon).", "r²SCAN+rVV10 single point with independent-particle optics (12 atoms, 45 k-points, 1 k-point for the optics, 25 empty bands): 46 s on 4 vCPUs (Intel Xeon).", "Together these used 20 vCPU-minutes."]}}